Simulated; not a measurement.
{"formula": "V5W5Si6", "space_group": "Amm2", "property": "magnetic moments under pressure", "method": {"name": "r²SCAN, from cells of slightly less and more volume with the shape and atoms relaxed, at 0 K", "program": "dft", "known_error": "In our tests of r²SCAN on three strongly magnetic metals, the net moment's fall with pressure was within 12% of the measured one in two of them, but three times too small in YFe₂, and in 29 crystals whose d ln m/d ln V was 1 or more, another meta-GGA found no magnetic order in half, and typically differed by a factor of two in the rest."}, "notes": ["The values leave out spin–orbit coupling.", "The remaining notes are on the crystal's structure and ground state.", "r²SCAN can give a metal moments that are too large, or that the real one lacks, and can choose the wrong order."], "caution": "The crystal's structure or ground state is in some doubt; see the notes after the results.", "values": {"log_moment_slope_with_log_volume": 10.9, "hydrostatic_bulk_modulus_GPa": 247}, "structure": {"cell": {"a": 4.832, "b": 12.405, "c": 7.171}, "sites": [["V", "2a", 0, 0, 0], ["V", "8f", 0.2491, 0.1673, 0.2596], ["W", "2b", 0.5, 0, 0.5195], ["W", "4d", 0, 0.1205, 0.6362], ["W", "4e", 0.5, 0.1196, 0.8798], ["Si", "2a", 0, 0, 0.351], ["Si", "2b", 0.5, 0, 0.1614], ["Si", "4d", 0, 0.1983, 0.9607], ["Si", "4e", 0.5, 0.2019, 0.557]], "relaxed_in": "r²SCAN", "starting_structure": "a calculated one from the Alexandria database"}, "ground_state": {"method": "r²SCAN", "program": "dft", "energy_above_hull_meV_per_atom": 0, "magnetic_order": "antiferromagnetic", "kind_of_order_is_decided_in_this_method": false}, "notes_on_the_results": {"notes": ["With 2% less and more volume (steps of 0.02 in ln V), and the shape and atoms relaxed, in the same magnetic order, the pressure changes by +5.16 and −4.73 GPa, which is a bulk modulus of 247 GPa. Each 1% of volume changes a by 0.37%, b by 0.33% and c by 0.30%.", "The integral of the spin density's size, which is 0.09 μB per atom, changes by −23.36% when squeezed and by +20.28% when stretched, so d ln m/d ln V is 10.91.", "The remaining notes are on the crystal's structure and ground state.", "The magnetic order is undecided, since the lowest states are too close to rank with confidence."]}, "run_times": {"this_property": ["r²SCAN relaxation in a fixed cell, 7 runs (32 atoms, 245 k-points, spin-polarised): from 2.9 min (3 steps) to 4.5 min (4 steps) on 16 vCPUs (AMD EPYC), summing to 26 min."]}}